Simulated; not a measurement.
{"formula": "Hg5Se4S", "space_group": "R3m", "property": "Seebeck coefficient against doping and temperature", "of": {"carriers": "electrons"}, "method": {"name": "Boltzmann equation at a constant relaxation time, on r²SCAN's bands with spin–orbit coupling and without rVV10", "program": "The DFT code and BoltzTraP2 26.3.1", "known_error": "In our tests on six undoped semimetals at 300 K, it had the wrong sign in four, and missed the measured coefficients by 9 to 177 μV/K. In later tests with the DFT code on ScAs and WSi₂, whose bands overlap by over 1 eV, it had the right signs, and missed their small coefficients by up to 7 μV/K. In our tests on 18 doped crystals with gaps under 1 eV in r²SCAN, it missed 76 measured coefficients by 24 μV/K in the median, and nine in ten by under 100. Our checks add no k-points between the lines that a note describes, so a value can occasionally be off by several times what they show, above all where many bands cross near an edge, as in a supercell."}, "notes": ["Each mass is that of one parabolic band with as many electrons and the same conductivity or Seebeck coefficient. Those are of the electrons alone, and count the undoped crystal's own among them.", "The values without an axis are for grains of all orientations side by side.", "While one sign of carrier conducts, the coefficient depends on how the relaxation time changes with energy, and not on its length. The second set of values has scattering in proportion to the density of states, which in doped crystals missed measurements by more, nearly always falling short, and sometimes had the wrong sign. Among undoped semimetals it had the measured sign in CoSi, NbP, NbAs, TaAs and ScAs, but on r²SCAN's bands not in Fe₂VAl.", "Doping only moves the Fermi level in the static crystal's bands, which is crude at 10²¹ per cm³. Phonon drag and polarons are left out, and whether the crystal can be so doped or so heated isn't calculated."], "caution": "Some of these results are doubtful; see the notes after them.", "structure": {"cell": {"a": 4.307, "c": 52.844}, "sites": [["Hg", "3a", 0, 0, 0], ["Hg", "3a", 0, 0, 0.1977], ["Hg", "3a", 0, 0, 0.3956], ["Hg", "3a", 0, 0, 0.5987], ["Hg", "3a", 0, 0, 0.7966], ["Se", "3a", 0, 0, 0.1475], ["Se", "3a", 0, 0, 0.5485], ["Se", "3a", 0, 0, 0.7464], ["Se", "3a", 0, 0, 0.9495], ["S", "3a", 0, 0, 0.3473]], "relaxed_in": "r²SCAN+rVV10", "starting_structure": "a calculated one from the Alexandria database"}, "values": {"net_doping_per_cm3": [1e+18, 1e+19, 1e+20, 1e+21], "seebeck_coefficient_microvolt_per_K": {"300 K": [-76, -84, -23, null], "600 K": [-69, -86, -46, null], "900 K": [-59, -71, -67, null]}, "seebeck_coefficient_with_scattering_by_density_of_states_microvolt_per_K": {"300 K": [-114, -61, -1, null], "600 K": [-94, -76, -6, null], "900 K": [-81, -72, -15, null]}, "seebeck_coefficient_by_axis_microvolt_per_K": {"a": {"300 K": [-60, -79, -25, null], "600 K": [-54, -76, -49, null], "900 K": [-47, -62, -71, null]}, "c": {"300 K": [-126, -96, -17, null], "600 K": [-109, -110, -37, null], "900 K": [-90, -95, -58, null]}}, "conductivity_over_relaxation_time_1e18_per_ohm_m_s": {"300 K": [0.92, 1.9, 11, null], "600 K": [2.3, 2.8, 11, null], "900 K": [4.1, 4.4, 11, null]}, "conductivity_over_relaxation_time_by_axis_1e18_per_ohm_m_s": {"a": {"300 K": [1.0, 2.0, 12, null], "600 K": [2.6, 3.0, 12, null], "900 K": [4.4, 4.7, 11, null]}, "c": {"300 K": [0.67, 1.6, 10, null], "600 K": [1.9, 2.5, 9.9, null], "900 K": [3.5, 3.8, 9.5, null]}}, "undoped_seebeck_coefficient_microvolt_per_K": {"300 K": -66, "600 K": -66, "900 K": -57}, "undoped_seebeck_coefficient_with_scattering_by_density_of_states_microvolt_per_K": {"300 K": -119, "600 K": -96, "900 K": -82}, "undoped_seebeck_coefficient_by_axis_microvolt_per_K": {"a": {"300 K": -48, "600 K": -50, "900 K": -45}, "c": {"300 K": -123, "600 K": -108, "900 K": -90}}, "undoped_conductivity_over_relaxation_time_1e18_per_ohm_m_s": {"300 K": 0.87, "600 K": 2.3, "900 K": 4.1}, "undoped_conductivity_over_relaxation_time_by_axis_1e18_per_ohm_m_s": {"a": {"300 K": 0.99, "600 K": 2.5, "900 K": 4.4}, "c": {"300 K": 0.62, "600 K": 1.9, "900 K": 3.4}}, "undoped_carriers_of_each_sign_per_cm3": {"300 K": 3.9e+18, "600 K": 1.2e+19, "900 K": 2.4e+19}, "fermi_level_above_the_conduction_band_bottom_eV": {"300 K": [0.04, 0.1, 0.41, null], "600 K": [0.09, 0.12, 0.4, null], "900 K": [0.14, 0.16, 0.38, null]}, "conductivity_mass_in_electron_masses": {"300 K": [0.16, 0.16, 0.25, null], "600 K": [0.17, 0.18, 0.25, null], "900 K": [0.2, 0.2, 0.26, null]}, "seebeck_mass_in_electron_masses": {"300 K": [0.16, 0.15, 0.16, null], "600 K": [0.15, 0.15, 0.17, null], "900 K": [0.16, 0.16, 0.17, null]}, "highest_power_factor_over_relaxation_time_1e10_W_per_m_K2_s": {"300 K": 1.3, "600 K": 3.1, "900 K": 5.1}, "doping_at_that_power_factor_per_cm3": {"300 K": 1e+19, "600 K": 3e+19, "900 K": 7e+19}, "seebeck_coefficient_at_that_power_factor_microvolt_per_K": {"300 K": -83, "600 K": -78, "900 K": -77}, "overlap_of_these_bands_eV": 0.01}, "ground_state": {"method": "r²SCAN+rVV10", "program": "dft", "energy_above_hull_meV_per_atom": 32, "magnetic_order": "none"}, "notes_on_the_results": {"notes": ["The undoped crystal's own electrons and holes change the coefficient by 10 μV/K or more up to 10¹⁸ per cm³ at 300 K, up to 10¹⁹ at 600 K and up to 10¹⁹ at 900 K, and the second set's often at heavier doping and lower temperature too. Those values hang on the overlap, and on giving electrons and holes the same relaxation time. r²SCAN can close a real gap.", "The bands have an overlap of 0.01 eV, against a gap or overlap of under 0.05 eV without spin–orbit coupling. A narrow gap or an overlap can change much with the method, and these results with it.", "The sums count the calculated bands' states within 1.2 eV of the band edges, with BoltzTraP2's limit on the Fermi function's argument (fd._FD_XMAX) set to 60. For the second set, our script finds the mean squared velocity at each energy in bins of 0.005 meV, on up to eight randomly shifted k-meshes.", "BoltzTraP2 interpolated the bands from 741 k-points that symmetry leaves distinct, and misses further points near the edges by about 1 meV. The crystal's lattice planes lie up to 17.6 Å apart, so each k-point near a band edge was put on a line of 16 across the zone, at right angles to those planes. As a check, the sums were repeated with lines of half as many, and with a Fourier series that is smoother from one line to the next, and on a coarser mesh of the interpolated bands, each time with other random shifts. That changes the given tables of Seebeck coefficients and conductivities by 1% or less, with a coefficient's size taken as at least 86 μV/K and at most 500.", "If the real crystal has a gap, even HSE06 may leave it too narrow or closed, since the structure was relaxed without one, which can move the bonds that set it.", "The undoped values hang on the overlap, and the coefficient above all on the assumption that electrons and holes have the same relaxation time.", "A null Seebeck coefficient at one doping is where the Fermi level would lie over 0.5 eV beyond the overlap, which wasn't calculated.", "The highest power factor is sought among the dopings of 10¹⁷ to 10²¹ per cm³ that give the coefficient the carriers' own sign, and leave the Fermi level within 0.5 eV of the overlap. At 300, 600 and 900 K its coefficient is under 100 μV/K in size, so the carriers' own conduction of heat would leave a poor thermoelectric.", "The remaining notes are on the crystal's structure and ground state.", "The ground state's bands, in r²SCAN+rVV10, touch or overlap only slightly, and that functional can close a real gap."]}, "run_times": {"this_property": ["r²SCAN single point, 2 runs (10 atoms): 12 s (49 k-points) and 28 s (361 k-points) on 4 vCPUs (AMD EPYC).", "r²SCAN single point with band energies, 2 runs (10 atoms, 196 k-points): 23 s (bands at 88 k-points) and 33 s (bands at 280 k-points) on 16 vCPUs (AMD EPYC).", "r²SCAN single point with band energies, 2 runs (10 atoms, 196 k-points): 23 s (bands at 12 k-points) and 26 s (bands at 15 k-points) on 4 vCPUs (AMD EPYC).", "r²SCAN+SOC single point with band energies, 7 runs (10 atoms, 200 k-points): from 22 s (bands at 19 k-points) to 5.3 min (bands at 209 k-points) on 16 vCPUs, summing to 16 min.", "BoltzTraP2, band interpolation and Boltzmann transport, 4 runs (10 atoms, 28 bands): from 56 s (381 irreducible k-points) to 85 s (741 irreducible k-points) on 4 vCPUs (AMD EPYC), summing to 4.6 min.", "Together these used 4.9 vCPU-hours."]}}